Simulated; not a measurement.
{"formula": "Mg2B2O5", "space_group": "P-1", "property": "band gap under pressure", "method": {"name": "r²SCAN, from cells of slightly less and more volume with the shape and atoms relaxed, at 0 K", "program": "dft", "known_error": "In our tests of r²SCAN on nine mostly stiff crystals without moments, the gap's dE/d ln V was on average 1.0 eV from the measured one and its dE/dP 7 meV per GPa, though a soft crystal's error per GPa can be many times that."}, "notes": ["The remaining notes are on the crystal's structure and ground state.", "The gap in r²SCAN is typically 20 to 30% too narrow, by our tests."], "values": {"gap_slope_with_pressure_meV_per_GPa": 62.9, "gap_slope_with_log_volume_eV": -7.59, "least_direct_gap_slope_with_log_volume_eV": -7.59, "hydrostatic_bulk_modulus_GPa": 121}, "structure": {"cell": {"a": 3.111, "b": 6.162, "c": 9.202, "alpha": 104.43, "beta": 90.26, "gamma": 92.08}, "sites": [["Mg", "2i", 0.2313, 0.2098, 0.3543], ["Mg", "2i", 0.2657, 0.6271, 0.8973], ["B", "2i", 0.1644, 0.1205, 0.8308], ["B", "2i", 0.1995, 0.6817, 0.3569], ["O", "2i", 0.0632, 0.8618, 0.3001], ["O", "2i", 0.2357, 0.3042, 0.9466], ["O", "2i", 0.2416, 0.4775, 0.2583], ["O", "2i", 0.2708, 0.7249, 0.5053], ["O", "2i", 0.2771, 0.9069, 0.8197]], "relaxed_in": "r²SCAN", "starting_structure": "a measured one from the Crystallography Open Database"}, "ground_state": {"method": "r²SCAN", "program": "dft", "energy_above_hull_meV_per_atom": 0, "band_gap_eV": 6.04, "magnetic_order": "none"}, "notes_on_the_results": {"notes": ["With 2% less and more volume (steps of 0.02 in ln V), and the shape and atoms relaxed, the pressure changes by +2.52 and −2.31 GPa, which is a bulk modulus of 121 GPa. Each 1% of volume changes a by 0.50%, b by 0.24% and c by 0.29%, and the angles too.", "The r²SCAN gap changes by +154 meV when squeezed and by −150 meV when stretched, so dE/d ln V is −7.59 eV and dE/dP is 62.9 meV per GPa.", "The least direct gap changes by +154 meV when squeezed and by −150 meV when stretched, so its dE/d ln V is −7.59 eV and its dE/dP is 62.9 meV per GPa."]}, "run_times": {"this_property": ["r²SCAN relaxation in a fixed cell, 9 runs (18 atoms, 240 k-points): from 18 s (3 steps) to 28 s (5 steps) on 16 vCPUs (AMD EPYC), summing to 3.4 min.", "r²SCAN single point with band energies, 3 runs (18 atoms): from 7 s (48 k-points, bands at 99 k-points) to 8 s (60 k-points, bands at 82 k-points) on 16 vCPUs (AMD EPYC), summing to 23 s.", "Together these used 61 vCPU-minutes."]}}